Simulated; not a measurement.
{"formula": "Sb2Te5", "space_group": "C2/m", "property": "Raman spectrum", "method": {"name": "harmonic modes at Γ, from force constants by displacements in r²SCAN+rVV10, and Born charges and Raman tensors by perturbation theory in r²SCAN, with Placzek's formula for a powder's areas at 532 nm and 300 K, off resonance", "program": "The DFT code, with our own scripts for the modes, their symmetries and their areas", "known_error": "In our tests on 40 insulators, half of 110 measured Raman lines were met within 1.4%, and nine in ten within 7%."}, "notes": ["Strongest means of largest area. Widths aren't calculated, and a narrow line may stand taller.", "Only a few kinds of bond are examined in naming a mode's motion, so it may also stretch others.", "Wavevectors q are in the reciprocal axes of the conventional cell.", "The values leave out spin–orbit coupling.", "The remaining notes are on the crystal's structure and ground state.", "Without spin–orbit coupling, a narrow gap in r²SCAN+rVV10 of a compound of Sb, Te, Hg or Tl can be too wide as well as too narrow.", "With spin–orbit coupling a gap in r²SCAN+rVV10 is usually too narrow, so it needn't be nearer the real one than the gap without."], "caution": "Some of these results are doubtful; see the notes after them.", "structure": {"cell": {"a": 15.301, "b": 4.145, "c": 9.238, "beta": 110.61}, "sites": [["Sb", "4i", 0.3756, 0, 0.6731], ["Te", "2a", 0, 0, 0], ["Te", "4i", 0.1339, 0, 0.5429], ["Te", "4i", 0.4239, 0, 0.1633]], "relaxed_in": "r²SCAN+rVV10", "starting_structure": "a calculated one from the Open Quantum Materials Database"}, "values": {"lines_allowed_by_symmetry": 9, "strongest_line_cm-1": null, "strongest_line_percent_of_area": null, "strongest_line_efficiency_1e-9_per_cm_per_sr": null, "total_efficiency_1e-9_per_cm_per_sr": null, "lines": [{"frequency_cm-1": 36, "symmetry": "Bg", "area_percent_of_strongest": null, "kinetic_energy_and_motion": "Sb 53%, Te 47%"}, {"frequency_cm-1": 37, "symmetry": "Ag", "area_percent_of_strongest": null, "kinetic_energy_and_motion": "Sb 54%, Te 46%"}, {"frequency_cm-1": 57, "symmetry": "Ag", "area_percent_of_strongest": null, "kinetic_energy_and_motion": "Te 63%, Sb 37%"}, {"frequency_cm-1": 84, "symmetry": "Ag", "area_percent_of_strongest": null, "kinetic_energy_and_motion": "Te 99%"}, {"frequency_cm-1": 97, "symmetry": "Bg", "area_percent_of_strongest": null, "kinetic_energy_and_motion": "Te 100%"}, {"frequency_cm-1": 103, "symmetry": "Ag", "area_percent_of_strongest": null, "kinetic_energy_and_motion": "Te 83%, Sb 17%"}, {"frequency_cm-1": 139, "symmetry": "Bg", "area_percent_of_strongest": null, "kinetic_energy_and_motion": "Te 53%, Sb 47%; stretches Sb–Te"}, {"frequency_cm-1": 141, "symmetry": "Ag", "area_percent_of_strongest": null, "kinetic_energy_and_motion": "Te 66%, Sb 34%; stretches Sb–Te"}, {"frequency_cm-1": 185, "symmetry": "Ag", "area_percent_of_strongest": null, "kinetic_energy_and_motion": "Sb 57%, Te 43%; stretches Sb–Te"}], "optical_modes_by_where_symmetry_allows_them": {"Raman": "6Ag + 3Bg", "infrared": "3Au + 6Bu"}, "mean_electronic_permittivity": 16.24}, "ground_state": {"method": "r²SCAN+rVV10", "program": "dft", "energy_above_hull_meV_per_atom": 109, "magnetic_order": "none"}, "notes_on_the_results": {"notes": ["In r²SCAN+rVV10 the least direct gap is only 0.51 eV, under our limit of 0.7 eV, below which a response of third order depends strongly on the gap, and may not be converged. So the lines' areas are unsettled, and nothing that rests on them counts as a value.", "Its lines under 50 cm⁻¹ aren't counted among the strongest, in the shares or in the efficiencies. They lie close to the laser's own line, and their areas go nearly as the inverse square of an unsure frequency. As calculated, and in percent of the strongest line above 50 cm⁻¹, those areas are 5 at 36 and 43 at 37 cm⁻¹.", "By the unsettled areas, the line of largest area above 50 cm⁻¹, at 139 cm⁻¹ and of symmetry Bg, has an efficiency of 237013 × 10⁻⁹ per cm and steradian, and 34% of the area of all the lines above 50 cm⁻¹. Together, they have 699811 × 10⁻⁹ per cm and steradian.", "The line at 141 cm⁻¹ is 69% as strong as the strongest, so the calculation's error could make them change places.", "A spectrum might not resolve the strongest and the line at 141.3 cm⁻¹. As one line, they would have an efficiency of 399686 × 10⁻⁹ per cm and steradian, but only vibrations that symmetry makes equal count as one line here.", "In the vibration at 139 cm⁻¹, with the largest move of an atom taken as 0.1 Å, the first-order changes of length include −0.14 to +0.14 Å for Sb–Te (2.84 to 2.90 Å long, and changing most at 2.84).", "For the three strongest lines above 50 cm⁻¹ by the unsettled areas, the sites with at least 15% of the kinetic energy are: Te2 (53%) and Sb (47%) in the Bg line at 139 cm⁻¹; Te3 (59%) and Sb (34%) in the Ag line at 141 cm⁻¹; Te3 (78%) and Sb (17%) in the Ag line at 103 cm⁻¹. An element's sites are numbered in the structure's order.", "With a least direct gap of only 0.51 eV in r²SCAN+rVV10, the Raman strengths are rough, and in our test a gap of 1.2 eV gave ZnO the wrong strongest line. They grow fast as a gap narrows, so any error in the gap shows in them, and a laser of 2.33 eV that is near the real gap, or above it, gives other strengths, by resonance.", "Its harmonic spectrum, by frozen waves, has a mode of 7i cm⁻¹ at the zone-boundary point q = (1, 0, 0), so the crystal may distort at 0 K, and all of this is for the undistorted structure."]}, "run_times": {"this_property": ["r²SCAN+rVV10 finite-difference Γ-point phonons with their ground state (7 atoms, 144 k-points): 77 s on 16 vCPUs (AMD EPYC).", "r²SCAN DFPT permittivity and Born charges with their ground state (7 atoms, 144 k-points, further k-points of its own for the field's response): 2.8 min on 16 vCPUs (AMD EPYC).", "r²SCAN DFPT Raman tensors and χ⁽²⁾ with their ground state (7 atoms, 36 k-points, 240-point k-mesh for the density and further k-points of its own for the field's response): 50 min on 16 vCPUs (Intel Xeon).", "Together these used 14 vCPU-hours."]}}